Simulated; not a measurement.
{"formula": "Hf3NbC2N2", "space_group": "R-3m", "property": "surface energy and work function", "of": {"face": "(0 0 0 1)", "terminations": ["N, with Hf at 1.28 Å beneath it as cut", "Hf, with C at 1.25 Å beneath it as cut"]}, "method": {"name": "r²SCAN on a slab", "program": "dft", "known_error": "In our r²SCAN tests, work functions were 0.2 eV too low on average and up to 0.7 (37 faces of 16 crystals), and five elements' mean surface energies within 21% of measurement; compounds' are untested."}, "notes": ["The surface stress is rough: in our test on one face of a metal, it went from 0.8 to 1.9 N/m with the mesh and the thickness.", "The cut breaks 33.4 Hf–Hf (3.27 Å) and 33.4 Hf–N (2.33 Å) bonds per nm², for the two new faces together.", "The slab's two sides differ, so its energy and stress are their means, and any pair of numbers is in the order of the terminations.", "The slab is bare and stoichiometric. A learned potential (PET-OMat) chose its cut and starting positions, from which r²SCAN relaxed it, with its middle held. A reconstruction may have been missed, and no other thickness was tried.", "The values leave out spin–orbit coupling."], "values": {"mean_surface_energy_J_per_m2": 2.84, "work_function_eV": [7.77, 4.61], "mean_tensile_surface_stress_averaged_over_directions_N_per_m": -1.8, "outer_atoms_move_out_from_slab_middle_A": [{"N": -0.21}, {"Hf": -0.04}]}, "structure": {"cell": {"a": 3.218, "c": 31.453}, "sites": [["Hf", "3a", 0, 0, 0], ["Hf", "6c", 0, 0, 0.2479], ["Nb", "3b", 0, 0, 0.5], ["C", "6c", 0, 0, 0.1253], ["N", "6c", 0, 0, 0.374]], "relaxed_in": "r²SCAN", "starting_structure": "a calculated one, made by putting other elements into a structure from the Materials Project or the Crystallography Open Database and relaxing it with the learned potential PET-OMat", "slab": {"atoms": 8, "thickness_A": 10.5, "surface_cell": {"a": 3.22, "b": 3.22, "gamma": 120.0}}}, "ground_state": {"method": "r²SCAN", "program": "dft", "energy_above_hull_meV_per_atom": 14, "magnetic_order": "none"}, "notes_on_the_results": {"notes": ["Another cut of this face gives 2.96 J/m²."]}, "run_times": {"this_property": ["The learned potential PET-OMat, first guess at the structure, which DFT may not use (8 atoms): 8 s on 4 vCPUs (Intel Xeon).", "The learned potential PET-OMat, screening and relaxations of candidate slabs, 3 runs (at most 112 atoms): from 23 s (1 face) to 3.3 min (14 faces) on 16 vCPUs (AMD EPYC), summing to 4.6 min.", "r²SCAN relaxation in a fixed cell, 4 runs (cell with vacuum): from 28 s (16 atoms, 84 k-points, 5 steps) to 4.7 min (64 atoms, 24 k-points, 7 steps) on 16 vCPUs, summing to 10 min.", "r²SCAN relaxation in a fixed cell (8 atoms, 144 k-points, cell with vacuum, 5 steps): 36 s on 4 vCPUs (Intel Xeon).", "r²SCAN single point, 8 runs: from 12 s (16 atoms, 170 k-points, cell with vacuum) to 4.2 min (64 atoms, 54 k-points, cell with vacuum) on 16 vCPUs, summing to 14 min.", "r²SCAN single point, 2 runs (8 atoms): 35 s (289 k-points, cell with vacuum) and 1.8 min (2,023 k-points) on 4 vCPUs (Intel Xeon).", "Together these used 8.0 vCPU-hours.", "These runs were for 5 cuts of its faces together."]}}